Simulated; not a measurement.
{"property": "core-level binding energies and their shifts (XPS)", "surface": "amorphous Si₃N₄ with 4.3 NH₂ and 4.3 NH per nm²", "species": "benzaldehyde (benzaldehyde), after a reaction on the surface. Its O is bonded to 1 Si of the surface; 1 of its C is bonded to 1 N of the surface. It has gone into one of the slab's bonds. Within the slab 1 Si–N bond opened and 1 Si–N bond formed.", "structure_from": "r²SCAN+rVV10 in our DFT code relaxed it, after a search with a learned potential. That search was for the whole adsorbate and met this product on the way, so other products may lie lower, and the barrier to it wasn't calculated. In that functional it lies at -1.45 eV from the clean slab and the free adsorbate.", "series": ["Core levels of the products of the adsorption of aldehydes and ketones on amorphous Si₃N₄ with 4.3 NH₂ and 4.3 NH per nm², changing the groups on the carbonyl", "Core levels of the products of the adsorption of substituted benzenes on amorphous Si₃N₄ with 4.3 NH₂ and 4.3 NH per nm², changing the substituent"], "slab": "The slab was cut from a glass that learned NEP potentials quenched from the melt, and that r²SCAN+rVV10 relaxed to zero stress. Its lower part is held, and the cut bonds there are capped with H. The learned PET-MAD-S 1.6 annealed both the glass and the slab's top, and r²SCAN+rVV10 then chose among several forms. Here its cell has 31 Si, 46 N, 34 H, O and 7 C in all, on 1.16 nm², which makes 0.86 of the added species per nm². This is one patch of 1.2 nm² of one glass, whose sites differ from each other and from other patches'. Its top has tetrahedra that share an edge, which may be unusually reactive. The clean face is metastable, as a rearranged form of a slab of 105 atoms lies about 2.9 eV lower in r²SCAN+rVV10.", "definition": "A binding energy is the energy that takes one electron out of that atom's core shell, with the other electrons relaxed and the nuclei held, as in the main line of an X-ray photoelectron spectrum (XPS). It counts from the clean face's vacuum level, with the substrate's own lines held where they are on the clean face, as spectra are aligned in practice. A measured spectrum counts from the sample's Fermi level, and so lies several eV lower, so it's the distances between the lines here, the substrate's included, that compare with one. A shift is this line less the other, so that a positive one is a higher binding energy. Its initial-state part is the change in the depth of the shell's Kohn–Sham level without a hole, and its final-state part is the rest, which is negative where the hole is better screened. Satellites, multiplets and vibrations are left out.", "method": "Plane-wave PAW DFT in VASP 6.6.1, in r²SCAN, HSE06 and PBEsol, all on that one structure, with a cutoff of 450 eV, real-space projectors, Gaussian smearing of 0.05 eV, the Γ point, and the Coulomb kernel cut off across the vacuum. The PAW files are Si_GW, N_GW, H, O and C. Each energy is the difference of two self-consistent total energies, with and without the hole (ΔSCF). The hole is spherical and has no spin, and the rest of the core is frozen. The runs have no spin. The electron leaves the slab. Our own classical correction turns the thin slab, with a hole in every cell, into a thick solid with one hole. It treats the hole as a charge in a layered dielectric (after Komsa and Pasquarello, Phys. Rev. Lett. 110, 095505, 2013), whose permittivity is the slab's own answer to a field in r²SCAN. With a hole the bands' fillings are held, with few or no empty bands, so VASP's warnings of too few bands and of their order are expected. The energy is minimised until a step gains under 3 meV, or for at most 16 steps (twice, if those still gain over 30), in PBEsol from the ground state's orbitals, and then in each other functional from the last one's. That aims at the state which grows out of the ground state, though where the hole pulls an empty level down, electrons can drift into it. Charges are Bader's, from critic2, and count the hole's own. They're only a rough guide to a shift, since a hole makes its atom's basin swell, and the border between two atoms of one element moves easily. So a species' gain of Bader electrons overstates what the hole draws from the slab, most of all where its atom is bonded to the surface. A bond here is a distance within about 0.4 Å of the sum of two covalent radii.", "scale": "The calculation gives only differences, so each functional is made to match one measured line of each element, which no shift depends on: O 1s at 539.9 eV in H2O gas (as given by Ozaki et al., 2016); C 1s at 290.84 eV in CH4 gas (as given by Wang and Chong, 2025); Si 2p3/2 at 107.1 eV in SiH4 gas (our estimate from the 107.3 eV that Ozaki et al., 2016 give for Si 2p, which we take for the doublet's centre); N 1s at 405.52 eV in NH3 gas (as given by Jana and Herbert, 2023).", "known_errors": "Our lab check was on OH, water and small molecules on oxides, half of them on TiO₂. r²SCAN missed 14 measured shifts between two lines of one element in one sample by 0.30 eV on average, or 11% of their mean size (HSE06 by 0.31 eV and PBEsol by 0.29 eV), and by 1.1 at most, and had the right sign in 14 of the 14 of 0.2 eV or more. It missed 4 distances between lines of unlike elements by 0.34 eV on average, or 0.16% (HSE06 by 0.26 eV and PBEsol by 0.53 eV), and by 0.5 at most. That met our own marks. It had no case like this one, with such a species on this sort of substrate, so these values' errors may be larger. On the molecules by which we chose the PAW files, r²SCAN's shifts differed on average from those of all-electron PySCF, whose whole core relaxes, by 0.03 eV for O (2%; 8 molecules; 0.05 eV in the final-state part alone), 0.05 eV for C (1%; 10 molecules; 0.03 eV in the final-state part alone), 0.18 eV for Si (7%; 6 molecules; 0.11 eV in the final-state part alone) and 0.04 eV for N (1%; 8 molecules; 0.02 eV in the final-state part alone). In tests on a few insulators and semiconductors, a line moved by 0.03 eV on average and 0.16 at most with the holes twice as far apart, at the same coverage (21 holes, in PBEsol); by 0.03 eV on average and 0.10 at most with a thicker slab (9 holes, in PBEsol); by 0.01 eV on average and 0.08 at most with a finer k-mesh (15 holes, in PBEsol); by 0.03 eV on average and 0.13 at most with a cutoff of 600 eV and exact projectors (9 holes, in r²SCAN). Between our thin slabs of one compound, the distance of the substrate's own lines from each other varies by up to about 0.4 eV (0.7 in SrTiO₃). No shift of a surface species from a free molecule was checked against measurements, and such a one also has the error of the face's vacuum level. The lines are for this coverage, and include the field of the species in the other cells. In three PBEsol tests outside metals, a quarter of the coverage moved a line by 0.14 to 0.37 eV, or 14 to 27% of the species' change to the vacuum level. A line also depends on its structure: bonds 0.02 Å shorter moved one molecule's Hf 4f by 0.22 eV.", "substrate": {"about": "Its own lines are of a hole on one atom near the clean slab's middle, which is only 5 Å under its outermost atoms, moved by their initial-state shifts to the mean of that element's atoms there.", "binding_energy_eV": {"Si 2p3/2": {"r²SCAN": 105.23, "HSE06": 105.27, "PBEsol": 105.11}, "N 1s": {"r²SCAN": 401.02, "HSE06": 401.07, "PBEsol": 401.17}}, "standard_deviation_of_those_atoms'_levels_in_r²SCAN_eV": {"Si": 0.29, "N": 0.36}, "electronic_permittivity_in_the_slab's_middle_in_r²SCAN": 4.1, "change_of_the_vacuum_level_from_the_clean_face's_in_r²SCAN_eV": -0.26}, "lines": [{"line": "O 1s", "atom": "O1", "which_is": "O in C7H6O, bonded to C, and to Si of the surface", "atoms_like_it_with_itself": 1, "bond_lengths_ang": {"C": [1.41], "surface Si": [1.67]}, "height_over_the_clean_face's_outermost_heavy_atom_ang": -0.9, "binding_energy_eV": {"r²SCAN": 536.52, "HSE06": 536.51, "PBEsol": 536.56}, "shifts": [{"from": "free benzaldehyde's O bonded to C", "eV": {"r²SCAN": -0.88, "HSE06": -0.89, "PBEsol": -0.93}, "initial-state_part_in_r²SCAN_eV": 0.08, "final-state_part_in_r²SCAN_eV": -0.96}], "in_r²SCAN": {"bader_charge_without_and_with_the_hole_e": [-1.39, -0.8], "species'_gain_of_bader_electrons_with_the_hole": 0.29, "correction_for_the_hole's_images_already_included_eV": 2.5}}, {"line": "C 1s", "atom": "C2", "which_is": "C in C7H6O, bonded to H, O and C, and to N of the surface", "atoms_like_it_with_itself": 1, "bond_lengths_ang": {"H": [1.1], "O": [1.41], "C": [1.51], "surface N": [1.47]}, "height_over_the_clean_face's_outermost_heavy_atom_ang": -0.7, "binding_energy_eV": {"r²SCAN": 291.93, "HSE06": 292.03, "PBEsol": 291.84}, "shifts": [{"from": "free benzaldehyde's C bonded to H, O and C", "eV": {"r²SCAN": -1.11, "HSE06": -1.22, "PBEsol": -1.14}, "initial-state_part_in_r²SCAN_eV": 0.33, "final-state_part_in_r²SCAN_eV": -1.44}], "in_r²SCAN": {"bader_charge_without_and_with_the_hole_e": [0.85, -0.24], "species'_gain_of_bader_electrons_with_the_hole": 0.66, "correction_for_the_hole's_images_already_included_eV": 2.58}}, {"line": "C 1s", "atom": "C3", "which_is": "C in C7H6O, bonded to 3 C", "atoms_like_it_with_itself": 1, "bond_lengths_ang": {"C": [1.39, 1.4, 1.51]}, "height_over_the_clean_face's_outermost_heavy_atom_ang": 0.7, "binding_energy_eV": {"r²SCAN": 289.55, "HSE06": 289.63, "PBEsol": 289.61}, "shifts": [{"from": "free benzaldehyde's C bonded to 3 C", "eV": {"r²SCAN": -1.23, "HSE06": -1.21, "PBEsol": -1.28}, "initial-state_part_in_r²SCAN_eV": -0.07, "final-state_part_in_r²SCAN_eV": -1.16}], "in_r²SCAN": {"bader_charge_without_and_with_the_hole_e": [0.0, -1.21], "species'_gain_of_bader_electrons_with_the_hole": 0.19, "correction_for_the_hole's_images_already_included_eV": 2.85}}, {"line": "C 1s", "atom": "C4", "which_is": "C in C7H6O, bonded to H and 2 C", "atoms_like_it_with_itself": 5, "bond_lengths_ang": {"H": [1.08], "C": [1.39, 1.39]}, "height_over_the_clean_face's_outermost_heavy_atom_ang": 2.8, "binding_energy_eV": {"r²SCAN": 289.56, "HSE06": 289.63, "PBEsol": 289.57}, "shifts": [{"from": "free benzaldehyde's C bonded to H and 2 C (the mean of 5 such atoms, at 290.73 eV in r²SCAN, which lie from 290.63 to 290.79)", "eV": {"r²SCAN": -1.18, "HSE06": -1.15, "PBEsol": -1.24}, "initial-state_part_in_r²SCAN_eV": -0.3, "final-state_part_in_r²SCAN_eV": -0.88}], "in_r²SCAN": {"bader_charge_without_and_with_the_hole_e": [0.14, -1.23], "species'_gain_of_bader_electrons_with_the_hole": 0.14, "range_of_the_like_atoms'_initial-state_shifts_from_this_one_eV": [-0.07, 0.03], "correction_for_the_hole's_images_already_included_eV": 2.97}}, {"line": "Si 2p3/2", "atom": "Si5", "which_is": "surface Si bonded to 3 N, and to O of the species", "atoms_like_it_with_itself": 1, "bond_lengths_ang": {"N": [1.68, 1.68, 1.7], "species O": [1.67]}, "height_over_the_clean_face's_outermost_heavy_atom_ang": -2.3, "binding_energy_eV": {"r²SCAN": 105.45, "HSE06": 105.49, "PBEsol": 105.3}, "shifts": [{"from": "the substrate's own line", "eV": {"r²SCAN": 0.22, "HSE06": 0.22, "PBEsol": 0.19}, "initial-state_part_in_r²SCAN_eV": 0.02, "final-state_part_in_r²SCAN_eV": 0.2}], "in_r²SCAN": {"bader_charge_without_and_with_the_hole_e": [3.12, 3.19], "correction_for_the_hole's_images_already_included_eV": 2.34}}, {"line": "N 1s", "atom": "N6", "which_is": "surface N bonded to 2 H and Si, and to C of the species", "atoms_like_it_with_itself": 1, "bond_lengths_ang": {"H": [1.02, 1.02], "Si": [2.13], "species C": [1.47]}, "height_over_the_clean_face's_outermost_heavy_atom_ang": -1.1, "binding_energy_eV": {"r²SCAN": 404.27, "HSE06": 404.33, "PBEsol": 404.22}, "shifts": [{"from": "the substrate's own line", "eV": {"r²SCAN": 3.25, "HSE06": 3.26, "PBEsol": 3.06}, "initial-state_part_in_r²SCAN_eV": 2.64, "final-state_part_in_r²SCAN_eV": 0.61}], "in_r²SCAN": {"bader_charge_without_and_with_the_hole_e": [-1.27, -1.26], "correction_for_the_hole's_images_already_included_eV": 2.5}}, {"line": "Si 2p3/2", "atom": "Si7", "which_is": "surface Si bonded to 5 N", "atoms_like_it_with_itself": 1, "bond_lengths_ang": {"N": [1.75, 1.76, 1.76, 1.88, 2.13]}, "height_over_the_clean_face's_outermost_heavy_atom_ang": -3.0, "binding_energy_eV": {"r²SCAN": 105.62, "HSE06": 105.69, "PBEsol": 105.47}, "shifts": [{"from": "the substrate's own line", "eV": {"r²SCAN": 0.39, "HSE06": 0.42, "PBEsol": 0.36}, "initial-state_part_in_r²SCAN_eV": 0.48, "final-state_part_in_r²SCAN_eV": -0.09}], "in_r²SCAN": {"bader_charge_without_and_with_the_hole_e": [3.08, 2.92], "correction_for_the_hole's_images_already_included_eV": 2.3}}], "agreement_of_the_functionals": {"shifts_whose_sign_they_agree_on": 7, "shifts_whose_sign_they_disagree_on": 0, "their_mean_span": "0.09 eV, or 8% of the shifts' mean size"}, "clean_face's_top_atoms'_binding_energies_in_r²SCAN_eV": ["N bonded to 2 H and Si, 1.0 Å deep: 402.50", "Si bonded to 4 N, 2.6 Å deep: 105.38", "N bonded to H and 2 Si, 2.2 Å deep: 401.38", "N bonded to 3 Si, 3.2 Å deep: 400.43", "N bonded to 3 Si, 3.0 Å deep: 401.13"], "structure": {"about": "In Å, with z along the outward normal. The atoms with lines are numbered, and the rest of the species and the slab's nearest atoms follow.", "cell_ang": [[10.728, 0.0, 0.0], [0.593, 10.854, 0.0], [0.0, 0.0, 24.0]], "atoms": ["O1 0.00 0.00 0.00", "C2 -0.92 -1.05 0.18", "C3 -0.87 -1.59 1.59", "C4 0.34 -2.01 3.63", "Si5 0.87 -0.01 -1.43", "N6 -2.23 -0.55 -0.22", "Si7 -2.35 0.38 -2.13", "C 0.27 -1.44 2.37", "C -0.73 -2.73 4.14", "C -1.88 -2.88 3.37", "C -1.95 -2.31 2.10", "H -0.70 -1.88 -0.51", "H 1.11 -0.88 1.97", "H 1.24 -1.88 4.23", "H -0.68 -3.17 5.13", "H -2.73 -3.43 3.76", "H -2.86 -2.45 1.51", "H -2.93 -1.30 -0.29", "H -2.58 0.11 0.47", "N -0.02 0.05 -2.86", "N 1.67 -1.48 -1.42", "N 1.86 1.37 -1.55", "N -2.07 -1.23 -2.77", "N -4.07 0.52 -1.80", "N -1.77 1.84 -1.34", "N -2.10 1.11 -3.84", "H -1.98 -3.50 -1.49", "H -1.36 1.80 -0.42", "H 1.58 -2.17 -0.68", "H -0.15 -4.08 0.29", "N -0.90 -4.62 -0.13", "Si -0.46 1.39 -3.90", "H -1.68 -4.77 0.49", "Si -3.57 1.74 -4.30", "Si -0.67 -1.31 -3.75", "Si 3.55 1.09 -1.51", "Si -2.70 3.22 -1.71", "Si 2.97 -1.75 -2.50", "Si -5.11 -0.41 -2.85", "N 5.33 -2.48 0.01", "H 5.04 -3.06 0.79"]}, "run_times": ["the ground state of a slab in VASP, in PBEsol and then r²SCAN and then HSE06, with its answer to a field (119 atoms): 625 s on 16 vCPUs (AMD EPYC).", "a core hole of a slab in VASP, in PBEsol and then r²SCAN and then HSE06, 7 runs (119 atoms): 339 to 585 s each on 16 vCPUs (AMD EPYC)."]}